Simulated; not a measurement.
{"formula": "YFeSi", "space_group": "Pnma", "property": "altermagnetism and spin splitting", "method": {"name": "r²SCAN", "program": "dft", "known_error": "Its classing of a given order agreed with a second analysis for all 137 antiferromagnets in our tests, so it is as sure as the calculated order and structure."}, "notes": ["These values belong to the calculated collinear order, which may well not be the real one, and another order would have others.", "In the calculated order, spins are opposed in all of the Fe–Fe pairs at 3.05 Å and in none at 4.06 Å. The real crystal's pattern can be another.", "The remaining notes are on the crystal's structure and ground state.", "r²SCAN puts the magnetic metals Cr, Fe and Co too low in energy beside many of their compounds, so one that has been made can seem unstable, most of all where that element is among its competing phases.", "r²SCAN can give a metal moments that are too large, or that the real one lacks, and can choose the wrong order."], "caution": "The crystal's structure or ground state is in some doubt; see the notes after the results.", "values": {"is_altermagnet": false, "largest_spin_moment_within_a_sphere_μB": 2.63, "best_other_order_less_best_altermagnet_meV_per_magnetic_atom": -30}, "structure": {"cell": {"a": 6.887, "b": 4.059, "c": 7.73}, "sites": [["Y", "4c", -0.01, 0.25, 0.186], ["Fe", "4c", 0.3508, 0.25, 0.9366], ["Si", "4c", 0.2069, 0.25, 0.6059]], "relaxed_in": "r²SCAN", "starting_structure": "a calculated one from the Open Quantum Materials Database"}, "ground_state": {"method": "r²SCAN", "program": "dft", "energy_above_hull_meV_per_atom": 79, "magnetic_order": "antiferromagnetic"}, "notes_on_the_results": {"notes": ["It isn't an altermagnet, since an inversion takes one spin's atoms to the other's, which makes the two spins' bands the same at every k-point. Of the orders that were searched, the best altermagnet lies 30 meV per Fe higher. That compares the best order of each sort on the structure and k-points of the search's rougher runs, and so leaves out what each gains by relaxing.", "The remaining notes are on the crystal's structure and ground state.", "Another structure of this formula, one built by analogy with a form of TbFeSi, in space group P4/nmm, lies 24 meV per atom below the crystal."]}}